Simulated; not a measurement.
{"formula": "Ag3VO4", "space_group": "I-42m", "property": "Raman spectrum", "method": {"name": "harmonic modes at Γ, from force constants, Born charges and Raman tensors by perturbation theory in r²SCAN, with Placzek's formula for a powder's areas at 532 nm and 300 K, off resonance", "program": "The DFT code, with our own scripts for the modes, their symmetries and their areas", "known_error": "In our tests on 40 insulators, half of 110 measured Raman lines were met within 1.4%, and nine in ten within 7%; none of those crystals had an imaginary mode at Γ."}, "notes": ["Strongest means of largest area. Widths aren't calculated, and a narrow line may stand taller.", "A mode whose frequency is imaginary or zero has no Raman strength.", "Only a few kinds of bond are examined in naming a mode's motion, so it may also stretch others.", "A negative frequency is an imaginary one.", "Stability away from Γ wasn't calculated.", "The remaining notes are on the crystal's structure and ground state.", "A real form can lie above another if it is made at high pressure or temperature. DFT can also misrank two forms, as r²SCAN puts rutile above anatase, and hcp Co above bcc.", "r²SCAN puts Cu's and Ag's filled d levels too high, so such a compound's gap is typically 0.8 to 1.5 eV too narrow, and can close."], "caution": "Some of these results are doubtful; see the notes after them.", "values": {"lines_allowed_by_symmetry": 14, "strongest_line_cm-1": null, "strongest_line_percent_of_area": null, "strongest_line_efficiency_1e-9_per_cm_per_sr": null, "total_efficiency_1e-9_per_cm_per_sr": null, "lines": [{"frequency_cm-1": -35, "symmetry": "B2", "area_percent_of_strongest": null, "kinetic_energy_and_motion": "Ag 85%"}, {"frequency_cm-1": -32, "symmetry": "E", "area_percent_of_strongest": null, "kinetic_energy_and_motion": "Ag 89%"}, {"frequency_cm-1": 58, "symmetry": "E", "area_percent_of_strongest": null, "kinetic_energy_and_motion": "Ag 89%"}, {"frequency_cm-1": 71, "symmetry": "B1", "area_percent_of_strongest": null, "kinetic_energy_and_motion": "Ag 97%"}, {"frequency_cm-1": 147, "symmetry": "E", "area_percent_of_strongest": null, "kinetic_energy_and_motion": "Ag 36%, O 34%, V 30%; shifts VO₄ groups"}, {"frequency_cm-1": 166, "symmetry": "B2", "area_percent_of_strongest": null, "kinetic_energy_and_motion": "Ag 41%, O 32%, V 27%; shifts VO₄ groups"}, {"frequency_cm-1": 246, "symmetry": "E", "area_percent_of_strongest": null, "kinetic_energy_and_motion": "O 88%; turns VO₄ groups"}, {"frequency_cm-1": 324, "symmetry": "B2", "area_percent_of_strongest": null, "kinetic_energy_and_motion": "O 82%, V 18%; bends VO₄ groups"}, {"frequency_cm-1": 347, "symmetry": "E", "area_percent_of_strongest": null, "kinetic_energy_and_motion": "O 84%; bends VO₄ groups"}, {"frequency_cm-1": 368, "symmetry": "B1", "area_percent_of_strongest": null, "kinetic_energy_and_motion": "O 97%; bends VO₄ groups"}, {"frequency_cm-1": 368, "symmetry": "A1", "area_percent_of_strongest": null, "kinetic_energy_and_motion": "O 100%; bends VO₄ groups"}, {"frequency_cm-1": 738, "symmetry": "E", "area_percent_of_strongest": null, "kinetic_energy_and_motion": "O 64%, V 36%; stretches V–O antisymmetrically"}, {"frequency_cm-1": 741, "symmetry": "B2", "area_percent_of_strongest": null, "kinetic_energy_and_motion": "O 65%, V 35%; stretches V–O antisymmetrically"}, {"frequency_cm-1": 795, "symmetry": "A1", "area_percent_of_strongest": null, "kinetic_energy_and_motion": "O 100%; stretches V–O symmetrically"}], "optical_modes_by_where_symmetry_allows_them": {"Raman": "2A1 + 2B1", "Raman and infrared": "4B2 + 6E", "neither Raman nor infrared": "A2"}, "mean_electronic_permittivity": 5.0}, "structure": {"cell": {"a": 4.975, "c": 9.804}, "sites": [["Ag", "2a", 0, 0, 0], ["Ag", "4d", 0, 0.5, 0.25], ["V", "2b", 0, 0, 0.5], ["O", "8i", 0.2003, 0.2003, 0.3988]], "relaxed_in": "r²SCAN", "starting_structure": "a measured one from the Crystallography Open Database"}, "ground_state": {"method": "r²SCAN", "program": "dft", "energy_above_hull_meV_per_atom": 37, "magnetic_order": "none"}, "notes_on_the_results": {"notes": ["By the unsettled areas, the line of largest area above 50 cm⁻¹, at 795 cm⁻¹ and of symmetry A1, has an efficiency of 2891 × 10⁻⁹ per cm and steradian, and 69% of the area of all the transverse lines above 50 cm⁻¹. Together, they have 4203 × 10⁻⁹ per cm and steradian.", "No strongest line or area counts as a value, since the structure is unstable as calculated.", "In the vibration at 795 cm⁻¹, with the largest move of an atom taken as 0.1 Å, the first-order changes of length include +0.10 Å for V–O (1.72 Å long) and −0.05 Å for Ag–O (2.31 to 2.33 Å long).", "For the three strongest lines by the unsettled areas, the sites with at least 15% of the kinetic energy are: O (100%) in the A1 line at 795 cm⁻¹; Ag2 (83%) in the E line at 58 cm⁻¹; O (100%) in the A1 line at 368 cm⁻¹. An element's sites are numbered in the structure's order.", "With a least direct gap of only 1.13 eV in r²SCAN, the Raman strengths are rough, and in our test a gap of 1.2 eV gave ZnO the wrong strongest line. They grow fast as a gap narrows, so any error in the gap shows in them, and a laser of 2.33 eV that is near the real gap, or above it, gives other strengths, by resonance.", "An imaginary frequency means that in r²SCAN the crystal would distort along that vibration. Moving the atoms along the vibration at 35i cm⁻¹ would lower the space group to Fmm2.", "Polar modes are given at their transverse frequencies, with only the Raman area that is scattered within about 15 cm⁻¹ of those. Their longitudinal and oblique waves scatter at other frequencies, up to 825 cm⁻¹, and are left out of the lines, the total and the shares.", "The remaining notes are on the crystal's structure and ground state.", "The crystal lies 37 meV per atom above another structure of this formula, a measured one (COD 4001677) in space group C2/c."]}, "run_times": {"this_property": ["r²SCAN DFPT Γ-point phonons, permittivity and Born charges with their ground state (8 atoms, 200 k-points, further k-points of its own for the field's response): 40 s on 16 vCPUs (AMD EPYC).", "r²SCAN DFPT Γ-point phonons with their ground state (8 atoms, 800 k-points): 73 s on 16 vCPUs (AMD EPYC).", "r²SCAN DFPT Raman tensors and χ⁽²⁾ with their ground state (8 atoms, 5×5×5 k-mesh, 7×7×7 k-mesh for the density and further k-points of its own for the field's response): 68 s on 16 vCPUs (AMD EPYC).", "Together these used 48 vCPU-minutes."]}}